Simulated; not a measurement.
{"formula": "YMoN3", "space_group": "C2/c", "property": "lattice thermal conductivity", "of": {"temperature_K": 600}, "method": {"name": "the phonons' Boltzmann equation with three-phonon, four-phonon and isotope scattering, and wave-like tunnelling between branches, on forces from r²SCAN", "program": "The DFT code, phono3py 4.13 and FourPhonon 1.3, with our own scripts for the force constants", "known_error": "In our test of r²SCAN near 300 K on 44 crystals that are bonded in three dimensions, it lay typically 13% above single crystals' measured values and 50% above polycrystals', and one in ten was off by a factor of 2."}, "notes": ["The crystal is taken as perfectly ordered, and any mixing of its elements on one kind of site, as in a solid solution, would usually lower the conductivity, and greatly if their masses differ widely.", "The conductivity is a mean over directions, for the perfect lattice as it is at 0 K, whether or not that survives to this temperature.", "The force constants were fitted to the forces in 70 randomly displaced supercells, with Born charges found by perturbation theory with r²SCAN.", "The strongest bonds set the cubic forces' share, which says little of a loosely held atom.", "The carriers' medians are weighted by the heat that each mode carries, and that of the free path needn't be the product of the other two. These medians follow whichever modes still carry the heat, so more scattering can raise them.", "Branches are counted from the lowest at each wavevector.", "The phonons' mesh has 350 wavevectors, and a listed mode's share of the heat is that of all its equivalent wavevectors together. The modes nearest Γ also stand for the longer waves that the mesh misses, so their shares, and those of the lowest frequencies, depend on the mesh.", "Tunnelling between branches is in the conductivity, and is left out of the shares of the heat and of the medians.", "The grains' walls are taken to scatter every phonon. The values by axis within one grain have the bulk crystal's tunnelling.", "An element's sites are numbered in the order in which the structure lists them.", "Wavevectors q are in the reciprocal axes of the conventional cell.", "The remaining notes are on the crystal's structure and ground state.", "The gap in r²SCAN is typically 20 to 30% too narrow, by our tests."], "values": {"conductivity_W_per_m_K": 3.2, "conductivity_by_axis_W_per_m_K": {"a": 2.7, "b": 2.3, "c": 4.4}, "principal_conductivities_W_per_m_K": [2.3, 2.7, 4.5], "isotopically_pure_conductivity_W_per_m_K": 3.2, "conductivity_in_100_nm_grains_W_per_m_K": 2.7, "conductivity_by_axis_within_one_100_nm_grain_W_per_m_K": {"a": 2.3, "b": 1.9, "c": 3.8}, "frequency_below_which_heat_is_carried_in_100_nm_grains_cm-1": {"50%": 72, "90%": 231}, "percent_of_heat_by_the_lowest_three_branches_in_100_nm_grains": 61, "lattice_thermal_diffusivity_mm2_per_s": 1.3, "isochoric_heat_capacity_MJ_per_m3_K": 2.53, "heat_carriers": {"median_free_path_nm": 12, "median_speed_km_per_s": 3.0, "median_lifetime_ps": 3.8, "percent_of_heat_capacity_that_carries_half_the_heat": 1.3}, "frequency_below_which_heat_is_carried_cm-1": {"50%": 61, "90%": 194}, "percent_of_heat_by_frequency_cm-1": {"0 to 50": 38, "50 to 100": 35, "100 to 150": 12, "150 to 200": 6, "200 to 250": 2, "250 to 300": 1, "300 to 350": 1, "350 to 400": 0, "400 to 450": 1, "over 450": 4}, "percent_of_heat_by_branch": {"1": 24, "2": 25, "3": 18, "4": 4, "5": 2, "6": 2, "7 to 60": 24}, "modes_that_carry_the_most_heat": [{"branch": 3, "at": "q = (1/5, 0, 0)", "equivalent_wavevectors": 2, "frequency_cm-1": 38, "speed_km_per_s": 6.1, "lifetime_ps": 18, "percent_of_heat": 3.3}, {"branch": 3, "at": "q = (0, 1/5, 1/7)", "equivalent_wavevectors": 4, "frequency_cm-1": 61, "speed_km_per_s": 6.2, "lifetime_ps": 5.7, "percent_of_heat": 2.1}, {"branch": 2, "at": "q = (0, 1/5, 0)", "equivalent_wavevectors": 2, "frequency_cm-1": 23, "speed_km_per_s": 3.2, "lifetime_ps": 35, "percent_of_heat": 2.1}, {"branch": 3, "at": "q = (0, 0, 1/7)", "equivalent_wavevectors": 2, "frequency_cm-1": 55, "speed_km_per_s": 6.7, "lifetime_ps": 6.6, "percent_of_heat": 1.8}, {"branch": 1, "at": "q = (1/5, 0, 0)", "equivalent_wavevectors": 2, "frequency_cm-1": 16, "speed_km_per_s": 3.7, "lifetime_ps": 26, "percent_of_heat": 1.8}, {"branch": 1, "at": "q = (1/5, 1/5, 0)", "equivalent_wavevectors": 4, "frequency_cm-1": 24, "speed_km_per_s": 2.5, "lifetime_ps": 31, "percent_of_heat": 1.8}, {"branch": 3, "at": "q = (1/5, 0, −1/7)", "equivalent_wavevectors": 2, "frequency_cm-1": 36, "speed_km_per_s": 5.9, "lifetime_ps": 8.1, "percent_of_heat": 1.7}, {"branch": 2, "at": "q = (1/5, 0, 0)", "equivalent_wavevectors": 2, "frequency_cm-1": 21, "speed_km_per_s": 3.2, "lifetime_ps": 32, "percent_of_heat": 1.7}], "heat_capacity_weighted_anharmonic_linewidth_percent_of_frequency": 3.9, "cubic_forces_at_classical_thermal_displacements_percent_of_harmonic": 18, "four_phonon_percent_of_heat_carrying_phonons_scattering": 10, "tunnelling_percent_of_conductivity": 18}, "structure": {"cell": {"a": 10.927, "b": 9.396, "c": 6.2, "beta": 110.74}, "sites": [["Y", "4e", 0, 0.0872, 0.25], ["Y", "4e", 0, 0.6981, 0.25], ["Mo", "8f", 0.2097, 0.4078, 0.2358], ["N", "8f", 0.1107, 0.1116, 0.6523], ["N", "8f", 0.1344, 0.2415, 0.1517], ["N", "8f", 0.1417, 0.4952, 0.4529]], "relaxed_in": "r²SCAN", "starting_structure": "a calculated one from the Materials Project"}, "ground_state": {"method": "r²SCAN", "program": "dft", "energy_above_hull_meV_per_atom": 0, "magnetic_order": "none"}, "notes_on_the_results": {"notes": ["The direction of the lowest principal value lies along b.", "The conductivity would be 10% higher without four-phonon scattering, and 2% lower in the relaxation-time approximation.", "Our own correction for the longest sound waves, which phono3py's mesh samples poorly, gives 10% of the conductivity.", "Tunnelling isn't calculated again for the mean values without four-phonon scattering, with one isotope of each element and in grains, but is held at 0.57 W/(m K).", "By the fitted force constants, the lowest optical mode at Γ is 74 cm⁻¹, with 78% of its kinetic energy on Y (76% on Y2) and 14% on Mo; and the lowest mode of the waves that double the cell, at the zone-boundary point q = (1, 0, 0), is 31 cm⁻¹, with 44% of its kinetic energy on Y (31% on Y2 and 13% on Y1), 29% on Mo and 28% on N (20% on N3). Under 40 cm⁻¹ the fit can be off by tens of cm⁻¹, and can hide a weak instability.", "A separate calculation of its harmonic spectrum, by frozen waves, found no imaginary mode at its own wavevectors."]}, "run_times": {"this_property": ["Drawing of randomly displaced supercells: 3 s on 4 vCPUs (AMD EPYC).", "r²SCAN single point, 58 runs: from 8 s (100 atoms, 2 k-points) to 30 s (100 atoms, 2×2×2 k-mesh) on 16 vCPUs (AMD EPYC), summing to 14 min.", "r²SCAN single point, 16 runs: from 18 s (80 atoms, 2 k-points) to 27 s (60 atoms, 4 k-points) on 4 vCPUs (AMD EPYC), summing to 6.4 min.", "r²SCAN DFPT permittivity and Born charges with their ground state (20 atoms, 48 k-points, further k-points of its own for the field's response): 20 s on 16 vCPUs (AMD EPYC).", "phono3py and FourPhonon, phonon Boltzmann transport with three-phonon scattering and randomly sampled four-phonon processes, after a fit of force constants to given forces (20 atoms, 350 three-phonon q-points): 6.5 min on 16 vCPUs (AMD EPYC).", "Together these used 6.0 vCPU-hours."]}}